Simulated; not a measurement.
{"formula": "BaAlSi4O3N5", "space_group": "Cmc2_1", "property": "band gap", "method": {"name": "HSE06, without phonons or spin–orbit coupling, but for the values that name the coupling", "program": "dft"}, "notes": ["HSE06's band edges were sought on its k-mesh, at points where the ground state's bands lie at or near their edges, and where its own levels pointed to a narrower gap. So a place that symmetry doesn't fix is usually taken from those bands, and is only rough.", "Coordinates of k are in the reciprocal axes of the conventional cell."], "values": {"band_gap_eV": 4.56, "gap_type": "indirect, but nearly direct", "valence_top_at": "near k = (0.53, 0.02, 0)", "conduction_bottom_at": "Γ", "least_direct_gap_eV": 4.57, "least_direct_gap_at": "Γ", "band_gap_with_spin_orbit_eV": 4.56}, "structure": {"cell": {"a": 5.631, "b": 13.701, "c": 9.377}, "sites": [["Ba", "4a", 0, 0.0274, 0], ["Al", "4a", 0, 0.4714, 0.2712], ["Si", "4a", 0, 0.2891, 0.0607], ["Si", "4a", 0, 0.2976, 0.5029], ["Si", "8b", 0.2488, 0.3279, 0.7826], ["O", "4a", 0, 0.4, 0.1165], ["O", "8b", 0.2471, 0.4468, 0.7622], ["N", "4a", 0, 0.1999, 0.3788], ["N", "4a", 0, 0.2908, 0.875], ["N", "4a", 0, 0.4076, 0.4349], ["N", "8b", 0.2484, 0.2235, 0.1139]], "relaxed_in": "r²SCAN", "starting_structure": "a calculated one from the Open Quantum Materials Database"}, "ground_state": {"method": "r²SCAN", "program": "dft", "energy_above_hull_meV_per_atom": 40, "band_gap_eV": 3.66, "magnetic_order": "none"}, "notes_on_the_results": {"notes": ["Spin–orbit coupling doesn't change the gap in r²SCAN on this structure, and so is taken not to change HSE06's."], "on_the_method": {"known_error": "In our tests on crystals other than halides to which it gave 4 to 6 eV, HSE06 missed 14 measured band gaps by 0.4 eV on average, nearly always too narrow, and 28 edges of absorption by as much, either way."}}, "run_times": {"this_property": ["HSE06 single point with band energies (28 atoms, 24 k-points, bands at 4 k-points): 41 s on 16 vCPUs (AMD EPYC).", "r²SCAN+SOC single point with band energies (28 atoms, 45 k-points, with a search for the band edges over many further k-points): 1.7 min on 16 vCPUs (AMD EPYC).", "Together these used 38 vCPU-minutes.", "Of these, the runs added for a study of the band edges with spin–orbit coupling (methods run: r²SCAN+SOC) used 27 vCPU-minutes.", "A calculation may also rest on runs that weren't added for it."]}}